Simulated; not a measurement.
{"material": "CuAu(101) on Mo₂N(101) (anti-anatase structure)", "family": "metal films on conducting carbides and nitrides", "design": {"metal": "CuAu(101)", "substrate": "Mo2N(101)"}, "interface": "CuAu(101) on Mo₂N(101) (anti-anatase structure)", "metal_structure": "L1₀", "model": "A clean film on a clean face, at 0 K. It is strained to a common cell with at least six of its atoms to a layer, and never to a smaller one or a multiple of that, even where the two lattices match, so it usually meets the face at many different sites. The work of adhesion is the work to part them, or twice the metal's surface energy if that is less. The contact angle follows from it by the Young–Dupré equation.", "method": "r²SCAN+rVV10 with PAW at 450 eV, in the DFT code. The learned potential PET-MAD searched for the face's reconstruction and the film's placing, and DFT relaxed the lowest that it found, with the ceramic's lower half held and the film's outer layers rigid. There is no dipole correction. Each material's crystal and surface energy, and an insulator's band edges, were calculated once beforehand, and aren't among this design's timed runs.", "check_against_measurements": {"summary": "The work of adhesion was compared with published wetting, mostly read at second hand (Samsonov 1980, Xiao 1996, Nicholas 1998, Frage 2002, and others). Nearly all is of liquid drops, whose works were divided by 0.78, the median ratio of the liquids' measured tensions to the calculated surface energies. Only six pairs on these crystals were scored, too few for a verdict. Changes between Ag, Cu, Co and Ni on TiN were 0.89 J/m² off, against 1.68 for predicting none. The one change of substrate was 2.7 J/m² off, against a single doubtful angle for Co on ZrN, so the least change is supported only for a change of metal. On TiN and TiC, Ag, Cu, Co and Sn came out 0.5 to 1.2 J/m² too high. Pairs that reacted in the laboratory or were disputed were left out, though some are allowed here, such as Co on TiC. The angle was not scored, and the height is unchecked. Those six are all on the rock salt structure. Two that were found later, Cu on Mo₂C and Ag on Ti₂SnC, were missed by 0.1 and 0.2 J/m². The second was calculated to wet fully, so its value is just twice silver's surface energy. The other structures are unchecked, as are films of Sb, Bi and compounds.", "properties": {"work of adhesion": {"bar": "missed, with an error in a change of 1.30 J/m² where at most 0.45 was allowed, on 4 independent changes where 8 were needed", "least_change_taken_as_resolved": "1.5 J/m²"}}}, "warnings": ["The film is perfectly ordered, and none of its elements is let gather at a face. Its contact angle is only formal."], "work_of_adhesion_J_per_m2": 2.23, "work_to_part_J_per_m2": 2.23, "work_to_part_before_sides_relax_J_per_m2": 2.65, "work_to_part_by_PET_MAD_J_per_m2": 1.62, "given_back_as_sides_relax_J_per_m2": {"film": 0.2, "ceramic": 0.22}, "contact_angle_degrees": 54, "metal_surface_energy_J_per_m2": 1.41, "ceramic_surface_energy_mean_of_both_faces_J_per_m2": 2.63, "first_layer_above_highest_ceramic_atom_angstrom": 2.05, "first_layer_to_nearest_ceramic_atom": {"Au–Mo": {"least_angstrom": 2.89, "mean_angstrom": 2.96, "film_atoms": 6, "film_atoms_near_the_least": 6, "near_means_within_angstrom": 0.35}, "Au–N": {"least_angstrom": 2.22, "mean_angstrom": 2.59, "film_atoms": 6, "film_atoms_near_the_least": 4, "near_means_within_angstrom": 0.35}, "Cu–Mo": {"least_angstrom": 2.51, "mean_angstrom": 2.62, "film_atoms": 6, "film_atoms_near_the_least": 6, "near_means_within_angstrom": 0.35}, "Cu–N": {"least_angstrom": 3.1, "mean_angstrom": 3.36, "film_atoms": 6, "film_atoms_near_the_least": 5, "near_means_within_angstrom": 0.35}}, "in_the_top_angstrom_of_a_cell_of_the_bare_face": "1 N and 1 Mo", "area_angstrom2": 76.2, "film_principal_strains": [-0.0047, -0.011], "angle_as_laid_between_film_shortest_in_plane_bond_and_face_shortest_repeat_degrees": 57.7, "k_mesh": [3, 3, 1], "crystals": ["Mo₂N is indexed in I41/amd, with a = 4.248 Å, c = 7.903 Å, as DFT relaxed it. It started from the Crystallography Open Database's entry 1541975, which PET-MAD relaxed first.", "CuAu is indexed in P4/mmm, with a = 2.845 Å, c = 3.533 Å, as DFT relaxed it. It started from the Crystallography Open Database's entry 9004223, which PET-MAD relaxed first."], "structure_relaxed_by_PET_MAD": {"cell_angstrom": [[-3.635, -7.678, 0.0], [8.11, -3.839, 0.0], [0.0, 0.0, 30.057]], "elements": ["Mo", "Mo", "Mo", "Mo", "N", "N", "N", "N", "N", "N", "N", "N", "Mo", "Mo", "Mo", "Mo", "Mo", "Mo", "Mo", "Mo", "Mo", "Mo", "Mo", "Mo", "Mo", "Mo", "Mo", "Mo", "N", "N", "N", "N", "N", "N", "N", "N", "Mo", "Mo", "Mo", "Mo", "Mo", "Mo", "Mo", "Mo", "Mo", "Mo", "Mo", "Mo", "Mo", "Mo", "Mo", "Mo", "N", "N", "N", "N", "N", "N", "N", "N", "Mo", "Mo", "Mo", "Mo", "Mo", "Mo", "Mo", "Mo", "Mo", "Mo", "Mo", "Mo", "Cu", "Cu", "Cu", "Cu", "Cu", "Cu", "Au", "Au", "Au", "Au", "Au", "Au", "Cu", "Cu", "Cu", "Cu", "Cu", "Cu", "Au", "Au", "Au", "Au", "Au", "Au", "Cu", "Cu", "Cu", "Cu", "Cu", "Cu", "Au", "Au", "Au", "Au", "Au", "Au", "Cu", "Cu", "Cu", "Cu", "Cu", "Cu", "Au", "Au", "Au", "Au", "Au", "Au"], "positions_angstrom": [[0.931, -7.499, 5.693], [2.749, -3.659, 5.693], [5.895, -7.499, 5.693], [7.712, -3.659, 5.693], [1.841, -5.582, 5.5], [3.659, -1.743, 5.5], [6.805, -5.582, 5.5], [4.987, -9.421, 5.5], [-0.752, -6.705, 6.407], [1.065, -2.866, 6.407], [4.211, -6.705, 6.407], [6.029, -2.866, 6.407], [0.201, -4.809, 6.519], [2.019, -0.969, 6.519], [5.165, -4.809, 6.519], [3.347, -8.648, 6.519], [-2.34, -5.95, 7.386], [-0.522, -2.111, 7.386], [2.624, -5.95, 7.386], [4.441, -2.111, 7.386], [0.314, -7.211, 8.244], [2.132, -3.372, 8.244], [5.278, -7.211, 8.244], [7.096, -3.372, 8.244], [-0.308, -4.564, 9.161], [1.509, -0.724, 9.161], [4.655, -4.564, 9.161], [2.838, -8.403, 9.161], [-1.33, -6.432, 9.241], [0.487, -2.593, 9.241], [3.633, -6.432, 9.241], [5.451, -2.593, 9.241], [1.153, -7.596, 10.17], [2.971, -3.756, 10.17], [6.117, -7.596, 10.17], [7.934, -3.756, 10.17], [1.974, -5.634, 10.222], [3.792, -1.795, 10.222], [6.938, -5.634, 10.222], [5.12, -9.474, 10.222], [-0.539, -6.799, 11.183], [1.298, -2.964, 11.172], [4.422, -6.789, 11.18], [6.236, -2.951, 11.201], [-0.919, -4.254, 11.967], [0.855, -0.446, 12.02], [4.019, -4.253, 11.996], [2.175, -8.096, 12.042], [1.389, -5.391, 13.022], [3.218, -1.519, 12.943], [6.263, -5.286, 12.969], [4.561, -9.215, 12.833], [0.489, -7.334, 12.965], [2.347, -3.516, 12.934], [5.497, -7.297, 12.883], [7.275, -3.463, 12.948], [-1.191, -5.455, 15.665], [0.823, -1.598, 15.598], [3.94, -5.548, 15.621], [3.04, -8.368, 15.248], [-1.176, -6.557, 13.931], [0.789, -2.754, 13.952], [3.874, -6.759, 13.992], [5.843, -2.492, 14.084], [1.267, -7.672, 14.818], [3.458, -3.916, 14.635], [-1.548, -3.82, 14.58], [-3.512, -7.732, 14.706], [0.77, -5.277, 15.574], [2.776, -1.548, 15.535], [5.874, -5.386, 15.596], [4.742, -9.213, 15.648], [2.913, -12.865, 18.042], [6.983, -14.808, 17.725], [3.896, -10.56, 17.751], [8.27, -12.104, 17.781], [5.417, -7.569, 17.778], [9.406, -9.789, 17.984], [5.554, -12.576, 17.894], [9.463, -14.362, 16.866], [6.561, -9.968, 17.914], [10.893, -11.989, 17.726], [4.364, -15.134, 17.841], [8.341, -16.978, 17.908], [4.554, -13.665, 20.115], [8.644, -15.564, 20.053], [5.751, -11.153, 20.102], [9.842, -13.02, 19.954], [7.007, -8.535, 20.113], [11.012, -10.527, 20.049], [3.097, -11.384, 20.135], [7.243, -13.369, 20.036], [4.38, -8.892, 19.996], [8.365, -10.797, 20.136], [1.892, -14.002, 20.151], [6.021, -15.899, 20.094], [2.194, -12.56, 22.341], [6.248, -14.479, 22.341], [3.405, -10.0, 22.341], [7.46, -11.92, 22.341], [4.617, -7.441, 22.341], [8.672, -9.36, 22.341], [4.827, -12.24, 22.341], [8.882, -14.159, 22.341], [6.039, -9.68, 22.341], [10.093, -11.6, 22.341], [3.615, -14.799, 22.341], [7.67, -16.719, 22.341], [3.789, -13.315, 24.557], [7.844, -15.235, 24.557], [5.001, -10.756, 24.557], [9.055, -12.675, 24.557], [6.212, -8.196, 24.557], [10.267, -10.116, 24.557], [2.367, -11.075, 24.557], [6.422, -12.995, 24.557], [3.579, -8.516, 24.557], [7.634, -10.436, 24.557], [1.156, -13.635, 24.557], [5.21, -15.554, 24.557]]}, "structure_relaxed_by_DFT": {"cell_angstrom": [[-3.635, -7.678, 0.0], [8.11, -3.839, 0.0], [0.0, 0.0, 30.057]], "elements": ["Mo", "Mo", "Mo", "Mo", "N", "N", "N", "N", "N", "N", "N", "N", "Mo", "Mo", "Mo", "Mo", "Mo", "Mo", "Mo", "Mo", "Mo", "Mo", "Mo", "Mo", "Mo", "Mo", "Mo", "Mo", "N", "N", "N", "N", "N", "N", "N", "N", "Mo", "Mo", "Mo", "Mo", "Mo", "Mo", "Mo", "Mo", "Mo", "Mo", "Mo", "Mo", "Mo", "Mo", "Mo", "Mo", "N", "N", "N", "N", "N", "N", "N", "N", "Mo", "Mo", "Mo", "Mo", "Mo", "Mo", "Mo", "Mo", "Mo", "Mo", "Mo", "Mo", "Cu", "Cu", "Cu", "Cu", "Cu", "Cu", "Au", "Au", "Au", "Au", "Au", "Au", "Cu", "Cu", "Cu", "Cu", "Cu", "Cu", "Au", "Au", "Au", "Au", "Au", "Au", "Cu", "Cu", "Cu", "Cu", "Cu", "Cu", "Au", "Au", "Au", "Au", "Au", "Au", "Cu", "Cu", "Cu", "Cu", "Cu", "Cu", "Au", "Au", "Au", "Au", "Au", "Au"], "positions_angstrom": [[0.931, -7.499, 5.693], [2.749, -3.659, 5.693], [5.895, -7.499, 5.693], [7.712, -3.659, 5.693], [1.841, -5.582, 5.5], [3.659, -1.743, 5.5], [6.805, -5.582, 5.5], [4.987, -9.421, 5.5], [-0.752, -6.705, 6.407], [1.065, -2.866, 6.407], [4.211, -6.705, 6.407], [6.029, -2.866, 6.407], [0.201, -4.809, 6.519], [2.019, -0.969, 6.519], [5.165, -4.809, 6.519], [3.347, -8.648, 6.519], [-2.34, -5.95, 7.386], [-0.522, -2.111, 7.386], [2.624, -5.95, 7.386], [4.441, -2.111, 7.386], [0.314, -7.211, 8.244], [2.132, -3.372, 8.244], [5.278, -7.211, 8.244], [7.096, -3.372, 8.244], [-0.308, -4.564, 9.161], [1.509, -0.724, 9.161], [4.655, -4.564, 9.161], [2.838, -8.403, 9.161], [-1.33, -6.432, 9.241], [0.487, -2.593, 9.241], [3.633, -6.432, 9.241], [5.451, -2.593, 9.241], [1.153, -7.596, 10.17], [2.971, -3.756, 10.17], [6.117, -7.596, 10.17], [7.934, -3.756, 10.17], [1.974, -5.634, 10.222], [3.792, -1.795, 10.222], [6.938, -5.634, 10.222], [5.12, -9.474, 10.222], [-0.514, -6.788, 11.154], [1.315, -2.967, 11.155], [4.443, -6.781, 11.154], [6.254, -2.962, 11.18], [-0.906, -4.266, 11.964], [0.868, -0.448, 11.984], [4.031, -4.251, 11.981], [2.184, -8.107, 12.026], [1.375, -5.399, 12.983], [3.2, -1.488, 12.926], [6.283, -5.307, 12.908], [4.53, -9.194, 12.788], [0.496, -7.347, 12.955], [2.338, -3.536, 12.933], [5.499, -7.321, 12.881], [7.277, -3.46, 12.944], [-1.23, -5.498, 15.626], [0.826, -1.612, 15.558], [3.986, -5.532, 15.57], [3.057, -8.403, 15.181], [-1.171, -6.572, 13.885], [0.767, -2.78, 13.936], [3.891, -6.718, 13.956], [5.838, -2.551, 14.085], [1.269, -7.688, 14.834], [3.431, -3.899, 14.639], [-1.569, -3.799, 14.617], [-3.468, -7.738, 14.669], [0.712, -5.284, 15.539], [2.788, -1.547, 15.506], [5.915, -5.376, 15.551], [4.727, -9.236, 15.635], [2.893, -12.814, 17.97], [6.944, -14.816, 17.615], [3.905, -10.513, 17.728], [8.26, -12.059, 17.688], [5.393, -7.553, 17.686], [9.386, -9.748, 17.899], [5.535, -12.534, 17.763], [9.484, -14.348, 16.883], [6.573, -9.942, 17.854], [10.865, -11.946, 17.632], [4.311, -15.068, 17.703], [8.322, -16.979, 17.779], [4.492, -13.6, 19.983], [8.565, -15.518, 19.906], [5.674, -11.124, 19.984], [9.772, -12.966, 19.843], [6.948, -8.464, 19.994], [10.953, -10.466, 19.938], [3.008, -11.333, 20.046], [7.177, -13.323, 19.932], [4.316, -8.844, 19.907], [8.304, -10.748, 20.036], [1.825, -13.944, 20.047], [5.942, -15.841, 19.98], [2.172, -12.528, 22.211], [6.226, -14.448, 22.211], [3.383, -9.969, 22.211], [7.438, -11.889, 22.211], [4.595, -7.409, 22.211], [8.65, -9.329, 22.211], [4.805, -12.208, 22.211], [8.86, -14.128, 22.211], [6.017, -9.649, 22.211], [10.071, -11.569, 22.211], [3.593, -14.768, 22.211], [7.648, -16.688, 22.211], [3.767, -13.284, 24.427], [7.822, -15.203, 24.427], [4.979, -10.724, 24.427], [9.033, -12.644, 24.427], [6.19, -8.165, 24.427], [10.245, -10.084, 24.427], [2.345, -11.044, 24.427], [6.4, -12.964, 24.427], [3.557, -8.485, 24.427], [7.612, -10.404, 24.427], [1.134, -13.604, 24.427], [5.188, -15.523, 24.427]]}, "run_times": ["search of a film's placings with PET-MAD (120 atoms): 130 s on 16 vCPUs (AMD EPYC).", "r²SCAN+rVV10 relaxation of a slab, 5 runs (48 to 120 atoms): 98 to 513 s each on 16 vCPUs (AMD EPYC, Intel Xeon)."]}